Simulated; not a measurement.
{"formula": "Fe2ZrGe", "space_group": "Fm-3m", "property": "altermagnetism and spin splitting", "method": {"name": "r²SCAN", "program": "dft", "known_error": "Its classing of a given order agreed with a second analysis for all 137 antiferromagnets in our tests, so it is as sure as the calculated order and structure."}, "notes": ["The remaining notes are on the crystal's structure and ground state.", "r²SCAN can give a metal moments that are too large, or that the real one lacks, and can choose the wrong order."], "caution": "The crystal's structure or ground state is in some doubt; see the notes after the results.", "structure": {"cell": {"a": 6.095}, "sites": [["Fe", "8c", 0.25, 0.25, 0.25], ["Zr", "4a", 0, 0, 0], ["Ge", "4b", 0.5, 0.5, 0.5]], "relaxed_in": "r²SCAN", "starting_structure": "a calculated one from the Alexandria database"}, "values": {"is_altermagnet": false, "largest_spin_moment_within_a_sphere_μB": 2.02}, "ground_state": {"method": "r²SCAN", "program": "dft", "energy_above_hull_meV_per_atom": 348, "magnetic_order": "antiferromagnetic"}, "notes_on_the_results": {"notes": ["In the calculated order, spins are opposed in 1/3 of the Fe–Fe pairs at 3.05 Å and in 2/3 at 4.31 Å. The real crystal's pattern can be another.", "It isn't an altermagnet, since a translation takes one spin's atoms to the other's, which makes the two spins' bands the same at every k-point. None of the orders that were searched is one.", "The remaining notes are on the crystal's structure and ground state.", "In its magnetic order, a distortion strains the crystal by up to 1.4%, which is averaged out in the structure that is given."]}}